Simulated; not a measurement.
{"formula": "C18H13Cl2N3OS", "space_group": "P-1", "property": "orbital make-up of the electronic states", "method": {"name": "r²SCAN+rVV10, with Löwdin's projections of the states", "program": "our DFT code", "known_error": "In our tests on 61 crystals, our DFT code and VASP agreed within 0.05 eV on a centre and 1 point on a share nine times in ten, but another choice of orbitals often changes a share by 10 to 60% of itself, and typically moves a centre by 0.1 eV, or by 0.3 for an early metal's d and 0.7 for a metal's p."}, "notes": ["Our DFT code projects the states on free atoms' orbitals, made orthogonal by Löwdin's method, and our own script averages over energy, so counts and shares are approximate.", "A shell's centre is the mean energy of the middle 80% of its filled states, over all its element's atoms, and its marks are the means around their 10% and 90% points. Its count includes its share of the bonds, so a formally empty shell has one too.", "Energies are from the valence-band top, and states are counted down to −12 eV. A shell may have gaps between its marks, so its centre is a mean and needn't be a level. Weight in a distant band can pull a mark far out, and the centre too.", "The shares of the highest filled and the lowest empty state are means over any states that are degenerate with them. Those within 0.3 eV can differ, since a flatter band nearby can outweigh that state.", "The rest of the states lies in shells that aren't named, such as most elements' outer s, or in no orbital, as between the atoms.", "The remaining notes are on the crystal's structure and ground state.", "In a crystal of molecules, the gap in r²SCAN+rVV10 was typically 35 to 45% narrower than by G₀W₀ in our tests."], "caution": "Some of these results are doubtful; see the notes after them.", "values": {"filled_shells": {"C 2p": {"electrons_per_atom": 2.7, "centre_eV": -5.32, "lower_mark_eV": -9.7, "upper_mark_eV": -1.2}, "H 1s": {"electrons_per_atom": 0.7, "centre_eV": -6.03, "lower_mark_eV": -10.0, "upper_mark_eV": -3.2}, "O 2p": {"electrons_per_atom": 4.2, "centre_eV": -5.47, "lower_mark_eV": -9.3, "upper_mark_eV": -1.8}, "N 2p": {"electrons_per_atom": 3.3, "centre_eV": -5.18, "lower_mark_eV": -10.9, "upper_mark_eV": -1.5}, "S 3p": {"electrons_per_atom": 3.8, "centre_eV": -4.45, "lower_mark_eV": -8.6, "upper_mark_eV": -1.5}, "Cl 3p": {"electrons_per_atom": 5.1, "centre_eV": -3.71, "lower_mark_eV": -7.0, "upper_mark_eV": -2.0}}, "shares_within_0.3_eV_of_the_valence_band_top_percent": {"C 2p": 88, "N 2p": 4, "S 3p": 2, "H 1s": 2, "Cl 3p": 2, "O 2p": 1, "the rest": 1}, "shares_within_0.3_eV_of_the_conduction_band_bottom_percent": {"C 2p": 61, "N 2p": 17, "S 3p": 9, "H 1s": 6, "the rest": 7}, "shares_of_the_highest_filled_state_percent": {"C 2p": 90, "N 2p": 5, "H 1s": 2, "Cl 3p": 1, "S 3p": 1, "the rest": 1}, "shares_of_the_lowest_empty_state_percent": {"C 2p": 62, "N 2p": 17, "S 3p": 8, "H 1s": 6, "the rest": 6}}, "structure": {"cell": {"a": 8.199, "b": 8.064, "c": 14.302, "alpha": 98.93, "beta": 92.07, "gamma": 120.77}, "sites": [["C", "2i", 0.0027, 0.1493, 0.3936], ["C", "2i", 0.0128, 0.7637, 0.1882], ["C", "2i", 0.0615, 0.8026, 0.7637], ["C", "2i", 0.1041, 0.3731, 0.6458], ["C", "2i", 0.082, 0.6848, 0.336], ["C", "2i", 0.1195, 0.8515, 0.6761], ["C", "2i", 0.1211, 0.2424, 0.2185], ["C", "2i", 0.1252, 0.7299, 0.9093], ["C", "2i", 0.1377, 0.754, 0.252], ["C", "2i", 0.1729, 0.2938, 0.7932], ["C", "2i", 0.1858, 0.1995, 0.3751], ["C", "2i", 0.2285, 0.361, 0.7085], ["C", "2i", 0.2185, 0.6771, 0.4051], ["C", "2i", 0.2451, 0.2436, 0.288], ["C", "2i", 0.2853, 0.7269, 0.9598], ["C", "2i", 0.3061, 0.2858, 0.8598], ["C", "2i", 0.4154, 0.2398, 0.9844], ["C", "2i", 0.4915, 0.3362, 0.8476], ["H", "2i", -0.0011, 0.5802, 0.8908], ["H", "2i", 0.0455, 0.8891, 0.5392], ["H", "2i", 0.0586, 0.8165, 0.1231], ["H", "2i", 0.0881, 0.8242, 0.9558], ["H", "2i", 0.153, 0.4288, 0.5815], ["H", "2i", 0.1663, 0.273, 0.1497], ["H", "2i", 0.145, 0.5946, 0.4593], ["H", "2i", 0.2822, 0.8029, 0.2364], ["H", "2i", 0.3298, 0.8253, 0.4423], ["H", "2i", 0.2905, 0.6079, 0.3691], ["H", "2i", 0.3704, 0.4035, 0.6906], ["H", "2i", 0.3862, 0.2757, 0.2739], ["H", "2i", 0.423, 0.6136, 0.2087], ["O", "2i", 0.1909, 0.8051, 0.8262], ["N", "2i", 0.2597, 0.226, 0.9462], ["N", "2i", 0.273, 0.6733, 0.0413], ["N", "2i", 0.4411, 0.6939, 0.072], ["S", "2i", 0.4972, 0.1967, 0.086], ["Cl", "2i", 0.3424, 0.2064, 0.4629], ["Cl", "2i", 0.3484, 0.9146, 0.6556]], "relaxed_in": "r²SCAN+rVV10", "starting_structure": "a measured one from the Crystallography Open Database"}, "ground_state": {"method": "r²SCAN+rVV10", "program": "our DFT code", "energy_above_hull_meV_per_atom": 333, "magnetic_order": "none"}, "notes_on_the_results": {"notes": ["What a shell has below the lowest energy that is counted, as in the 2s bands of N, O and F, is left out, so its count can be short. That limit may run through a band here, so the marks and centres of H 1s and N 2p may depend on it.", "The remaining notes are on the crystal's structure and ground state.", "Its volume ends 7% smaller than in the measured structure from which it began. The calculation leaves out thermal and zero-point expansion."]}, "run_times": {"this_property": ["Our DFT code, r²SCAN+rVV10 single point with density of states (76 atoms, 48 k-points, 256-point k-mesh for the density of states): 5.4 min on 16 vCPUs (Intel Xeon)."]}}